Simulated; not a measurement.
{"formula": "SnNb2O6", "space_group": "C2/c", "property": "the gap and the moments in HISS, a hybrid with two range separations", "method": {"name": "a middle-range hybrid, starting from the crystal as relaxed in r²SCAN", "program": "dft", "run_in": "HISS", "in_general": "HISS has exact exchange only at middle range (Lucero et al., 2012). Spin–orbit coupling and zero-point motion are left out. Allowing for those, in our tests it usually beat HSE06 in main-group semiconductors above 1.5 eV (tetrahedral ones mostly within 0.3), copper and silver halides, and wide-gap ionic crystals, though there it stays too narrow. Narrower gaps were too wide, and transition-metal oxides' by up to 3 eV. The DFT code gives the levels and the moments, and our own scripts find the band edges among them.", "caveats": ["The authors of HISS fitted its three parameters partly to the band gaps of a small set of solids, and this crystal may have been among them."]}, "notes": ["The DFT code calculated the crystal as relaxed in r²SCAN, with no atom moved, in HISS, which has exact exchange only at middle range, on PBE: at most 36%, where two electrons are 0.8 Å apart, and none where they meet or are far apart."], "structure": {"cell": {"a": 17.168, "b": 4.892, "c": 5.586, "beta": 91.4}, "sites": [["Sn", "4e", 0, 0.2273, 0.25], ["Nb", "8f", 0.1699, 0.2407, 0.6749], ["O", "8f", 0.0729, 0.0804, 0.5931], ["O", "8f", 0.1435, 0.4605, 0.9267], ["O", "8f", 0.2192, 0.0607, 0.3508]], "relaxed_in": "r²SCAN", "starting_structure": "a measured one from the Crystallography Open Database"}, "values": {"band_gap_by_HISS_in_eV": 2.81, "excess_of_the_least_direct_gap_over_the_band_gap_by_HISS_in_eV": 0.14}, "notes_on_the_results": {"notes": ["Band gap (HISS): 2.81 eV, indirect, from the zone-boundary point k = (1, 0, 0) to a point near k = (0.98, 0.27, −0.14). The least direct gap is 2.95 eV, at a point near k = (0.99, 0.21, 0.05). r²SCAN's own gap is 1.93 eV, and its least direct gap is 2.04 eV. Here k is in the reciprocal axes of the conventional cell."]}, "run_times": {"this_calculation": ["HISS single point with band energies (18 atoms, 36 k-points, bands at 6 k-points): 2.4 min on 16 vCPUs (Intel Xeon)."]}}